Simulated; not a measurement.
{"material": "amorphous SiO₂/largely crystalline HfO₂ with an oxide layer of 50% Ce and 50% Y", "family": "dipole layers between amorphous silica and largely crystalline hafnia", "design": {"dopant": "Y", "codopant": "Ce", "share": 50}, "added_cations_1e14_per_cm2": {"Ce": 3.63, "Y": 3.63}, "method": "Learned potentials made this structure. NEP89 quenched the two films, and PET-MAD relaxed them, and then, with every mass set to 25 u, melted the middle of the stack at 5000 K, held it at 3200 K for 4.5 ps, cooled it to 1400 K in 9 ps and then to 100 K, and relaxed it. r²SCAN at 500 eV (PAW, Γ point, dipole correction) then relaxed it for up to 12 steps, towards 0.12 eV/Å. Atoms tagged 0 stayed where the potentials put them, and those tagged 2 moved as one body. The undoped stacks' and crystalline oxides' values were calculated beforehand in the DFT code, with the same PAW files. A threshold shift is the vacuum step of a blank, which is the same stack with a layer of HfO₂, less this stack's.", "check_against_measurements": "This method missed its check: for six elements, differences between mean shifts were 0.32 V off, where 0.25 was allowed and predicting no change gives 0.44. That supports a large change's direction, and not its size. The other quantities are unchecked. No measured shift was compared for Ce. Measured with Y alone, in other stacks: −0.14 V for 0.1 nm of its oxide, and −0.22 V for 0.7 nm (Zheng et al., IEEE Transactions on Electron Devices, 2022).", "limits": "There is no silicon channel, gate metal or fixed charge, and the layer was put at the interface by hand. The potentials have no explicit long-range electrostatics. PET-MAD's energies favour large dipoles more than r²SCAN's do, so it probably exaggerates differences between layers. The slab's free faces can set its gap. The melt's height is fixed by an assumed volume for each oxide, which the added thickness mostly repeats.", "note": "This is one small glass. Its step scatters from glass to glass by 0.6 to 1.2 V, depending on the layer, so only the mean of many is a prediction. A state's shares are as the DFT code divides it among the atoms, and another division would give other shares.", "zero_of_the_shifts": "The blank only adds HfO₂ to HfO₂, which should shift nothing, yet its vacuum step lies 0.26 ± 0.05 V from that of the stack with no layer, for an unknown cause. So the zero of these shifts is unsure by about that much, and those from the blank were mostly more negative than the measured ones.", "threshold_shift_of_all_cells_V": {"mean": -0.413, "standard_error": 0.062, "cells": 125, "mean_from_the_stack_with_no_layer": -0.145}, "r2SCAN": {"vacuum_step_hafnia_less_silica_eV": -0.513, "slab_gap_eV": 0.838, "highest_filled_state_shares": {"Si": 0.0, "O": 0.96, "Hf": 0.04, "Y": 0.0, "Ce": 0.0}, "lowest_empty_state_shares": {"Si": 0.0, "O": 0.04, "Hf": 0.0, "Y": 0.0, "Ce": 0.96}, "threshold_shift_V": -1.266, "largest_force_left_eV_per_angstrom": 0.075, "dopants": {"Ce": {"effective_coordination_number": 4.95, "oxygen_bond_angstrom": 2.243, "share_of_its_oxygens_on_Si": 0.16, "share_of_its_oxygens_on_Hf": 0.95}, "Y": {"effective_coordination_number": 4.51, "oxygen_bond_angstrom": 2.233, "share_of_its_oxygens_on_Si": 0.65, "share_of_its_oxygens_on_Hf": 0.47}}, "Si_O_Si_bridges": 41, "oxygens_on_one_Si": 14, "O_O_bonds": 0}, "structure_from_the_learned_potentials": {"cell_angstrom": [10.5, 10.5, 29.0], "elements": "Si O O Si O O O O O O O O O O Si O O O O Si O Si O Si O O O Si O O Si O Si Si O O O O O Si O O Si Si Si Si Si O O O O O O Si Si O O O Si Si Si Si O O O O O O Si Si O O O O O Hf O O Hf Hf O O O Hf Hf O Hf O Hf O O Hf O O O O O O O O O O Hf Hf O Hf O Hf Hf Hf O O Hf O O O O O O O O Hf O O O O O O Hf O O Hf O Hf Hf O Hf O Hf Hf Hf O O O Y O O O O O Y Ce O Ce O O O O Y O O O Ce Y Ce O", "tags": "0110000011001011011111110101001001100110111010111110011011000011000001101222211212122212221112222212212111211111211122111211212112221111222121221111111111111111111111", "positions_angstrom": [[5.218, 5.362, 7.767], [0.869, 6.567, 11.986], [8.359, 3.66, 9.149], [4.324, 3.213, 5.878], [1.137, 1.319, 5.694], [6.629, 0.207, 5.896], [0.399, 10.289, 7.848], [4.559, 6.758, 7.208], [0.396, 4.478, 9.32], [4.67, 2.871, 10.446], [2.836, 3.386, 5.236], [2.194, 7.564, 6.424], [0.929, 8.334, 9.804], [7.838, 1.337, 8.014], [1.017, 3.023, 8.988], [8.871, 6.084, 9.932], [4.456, 1.588, 6.007], [9.026, 9.37, 9.462], [7.458, 9.38, 11.65], [0.153, 9.707, 12.973], [5.292, 5.287, 9.365], [4.308, 9.939, 9.168], [5.404, 9.272, 10.105], [9.041, 3.61, 13.929], [0.028, 6.51, 5.276], [2.014, 5.106, 14.181], [10.154, 7.907, 7.429], [1.575, 7.766, 11.2], [5.563, 3.87, 5.002], [4.366, 4.037, 7.301], [5.497, 7.219, 14.867], [4.326, 9.26, 6.055], [7.028, 4.199, 5.704], [9.36, 4.964, 8.922], [1.522, 9.005, 12.356], [3.38, 8.829, 8.42], [7.637, 2.713, 5.912], [3.055, 1.801, 12.327], [4.33, 6.964, 13.69], [1.472, 2.885, 5.972], [4.163, 5.129, 11.716], [9.867, 10.324, 11.741], [5.876, 8.981, 11.611], [0.607, 7.782, 6.106], [4.35, 6.714, 12.08], [0.201, 0.11, 6.227], [8.572, 10.194, 10.795], [5.676, 4.487, 18.26], [2.593, 6.283, 16.429], [1.331, 2.714, 14.488], [3.412, 0.514, 9.986], [1.792, 2.91, 7.564], [9.182, 0.542, 5.915], [5.271, 4.361, 10.72], [8.648, 2.078, 9.186], [9.522, 5.233, 7.325], [6.679, 4.406, 11.438], [2.053, 2.785, 10.232], [10.381, 8.952, 8.661], [7.81, 1.194, 6.412], [5.103, 0.162, 6.448], [3.623, 8.076, 6.994], [10.278, 1.976, 9.074], [8.152, 1.226, 10.477], [5.194, 0.178, 8.056], [0.514, 9.245, 5.391], [6.644, 5.122, 6.999], [0.252, 3.848, 5.499], [9.777, 5.136, 5.738], [3.379, 1.932, 10.76], [7.021, 7.502, 14.358], [8.309, 4.967, 5.016], [2.021, 1.532, 19.136], [5.407, 8.506, 22.173], [5.408, 5.787, 21.989], [1.91, 7.042, 23.571], [1.909, 5.788, 21.989], [9.878, 4.152, 12.633], [10.273, 1.492, 15.271], [5.405, 1.786, 23.562], [9.475, 10.381, 16.127], [3.655, 0.493, 23.927], [7.181, 9.645, 20.392], [7.156, 9.624, 22.459], [0.157, 4.379, 22.476], [1.904, 3.262, 22.18], [8.29, 9.046, 15.223], [7.153, 2.934, 23.996], [8.904, 1.786, 23.565], [8.906, 3.265, 22.184], [1.222, 4.594, 18.042], [5.921, 0.685, 16.471], [7.186, 7.021, 19.552], [7.156, 8.188, 23.993], [1.9, 0.538, 21.976], [8.91, 5.793, 21.995], [8.903, 0.54, 21.976], [1.908, 8.508, 22.172], [4.898, 8.266, 15.957], [0.154, 2.933, 23.998], [5.405, 0.536, 21.975], [3.655, 4.932, 20.307], [3.656, 4.376, 22.469], [2.878, 1.522, 17.178], [2.274, 10.063, 17.479], [5.503, 5.803, 19.819], [3.658, 8.19, 23.992], [3.085, 8.208, 16.901], [8.784, 5.771, 19.881], [1.283, 4.297, 15.917], [7.134, 4.519, 20.35], [4.555, 1.012, 18.108], [5.407, 7.04, 23.572], [8.94, 1.927, 18.8], [3.785, 9.787, 20.31], [6.852, 10.294, 14.994], [7.153, 0.492, 23.932], [3.66, 5.745, 23.944], [6.711, 10.108, 17.991], [0.86, 2.208, 16.892], [2.096, 8.017, 18.832], [3.657, 9.625, 22.455], [3.217, 3.525, 16.567], [0.056, 4.641, 20.37], [7.158, 5.745, 23.949], [9.798, 8.588, 13.792], [8.908, 8.511, 22.181], [0.085, 9.753, 20.188], [7.233, 3.059, 18.595], [5.407, 3.261, 22.177], [0.165, 5.746, 23.952], [1.903, 1.786, 23.564], [6.777, 2.405, 16.768], [4.318, 5.16, 16.945], [5.582, 0.224, 19.751], [8.292, 7.823, 16.811], [0.158, 9.627, 22.457], [0.152, 0.492, 23.932], [8.91, 7.043, 23.577], [1.928, 10.012, 19.545], [7.156, 4.379, 22.474], [4.01, 0.84, 15.566], [3.654, 2.934, 23.993], [0.161, 8.189, 23.991], [8.162, 5.763, 11.936], [10.384, 6.101, 15.682], [4.897, 9.624, 12.68], [3.204, 7.504, 11.214], [2.349, 8.722, 15.112], [5.845, 7.298, 11.668], [1.232, 7.092, 14.255], [8.586, 8.98, 18.942], [9.718, 3.689, 15.484], [8.362, 5.705, 16.133], [8.855, 2.012, 13.916], [5.661, 5.762, 15.634], [8.654, 4.649, 18.151], [0.802, 0.305, 13.936], [1.609, 3.741, 12.631], [4.306, 6.67, 18.353], [6.297, 1.99, 19.889], [7.91, 4.773, 14.068], [1.863, 6.042, 19.564], [3.198, 10.431, 13.76], [0.221, 2.797, 19.03], [9.906, 7.247, 19.243]]}, "structure_after_r2SCAN": {"cell_angstrom": [10.5, 10.5, 29.0], "elements": "Si O O Si O O O O O O O O O O Si O O O O Si O Si O Si O O O Si O O Si O Si Si O O O O O Si O O Si Si Si Si Si O O O O O O Si Si O O O Si Si Si Si O O O O O O Si Si O O O O O Hf O O Hf Hf O O O Hf Hf O Hf O Hf O O Hf O O O O O O O O O O Hf Hf O Hf O Hf Hf Hf O O Hf O O O O O O O O Hf O O O O O O Hf O O Hf O Hf Hf O Hf O Hf Hf Hf O O O Y O O O O O Y Ce O Ce O O O O Y O O O Ce Y Ce O", "tags": "0110000011001011011111110101001001100110111010111110011011000011000001101222211212122212221112222212212111211111211122111211212112221111222121221111111111111111111111", "positions_angstrom": [[5.218, 5.362, 7.767], [0.844, 6.607, 11.948], [8.362, 3.671, 9.142], [4.324, 3.213, 5.878], [1.137, 1.319, 5.694], [6.629, 0.207, 5.896], [0.399, 10.289, 7.848], [4.559, 6.758, 7.208], [0.396, 4.482, 9.323], [4.682, 2.869, 10.415], [2.836, 3.386, 5.236], [2.194, 7.564, 6.424], [0.938, 8.353, 9.779], [7.838, 1.337, 8.014], [1.009, 3.026, 8.981], [8.872, 6.116, 9.893], [4.456, 1.588, 6.007], [9.02, 9.369, 9.45], [7.481, 9.369, 11.631], [0.174, 9.771, 12.92], [5.287, 5.297, 9.36], [4.31, 9.94, 9.165], [5.421, 9.268, 10.081], [8.965, 3.682, 13.859], [0.028, 6.51, 5.276], [1.993, 5.177, 14.093], [10.154, 7.907, 7.429], [1.572, 7.789, 11.168], [5.563, 3.87, 5.002], [4.366, 4.037, 7.301], [5.48, 7.34, 14.768], [4.326, 9.26, 6.055], [7.028, 4.199, 5.704], [9.363, 4.969, 8.918], [1.532, 9.039, 12.312], [3.38, 8.829, 8.42], [7.637, 2.713, 5.912], [3.044, 1.84, 12.302], [4.306, 6.997, 13.627], [1.472, 2.885, 5.972], [4.164, 5.13, 11.688], [9.892, 10.378, 11.679], [5.894, 8.978, 11.584], [0.607, 7.782, 6.106], [4.342, 6.719, 12.025], [0.201, 0.11, 6.227], [8.573, 10.212, 10.772], [5.471, 4.615, 18.167], [2.499, 6.438, 16.309], [1.232, 2.822, 14.379], [3.419, 0.514, 9.99], [1.792, 2.91, 7.564], [9.182, 0.542, 5.915], [5.277, 4.358, 10.703], [8.64, 2.088, 9.183], [9.522, 5.233, 7.325], [6.69, 4.414, 11.399], [2.064, 2.799, 10.202], [10.381, 8.952, 8.661], [7.81, 1.194, 6.412], [5.103, 0.162, 6.448], [3.623, 8.076, 6.994], [10.273, 1.978, 9.08], [8.125, 1.236, 10.468], [5.194, 0.178, 8.056], [0.514, 9.245, 5.391], [6.644, 5.122, 6.999], [0.252, 3.848, 5.499], [9.777, 5.136, 5.738], [3.383, 1.947, 10.742], [6.997, 7.617, 14.236], [8.309, 4.967, 5.016], [1.985, 1.674, 19.007], [5.227, 8.706, 22.013], [5.228, 5.987, 21.828], [1.73, 7.241, 23.41], [1.729, 5.988, 21.828], [9.818, 4.234, 12.578], [10.228, 1.578, 15.186], [5.225, 1.986, 23.402], [9.432, 10.47, 16.062], [3.475, 0.693, 23.766], [7.001, 9.796, 20.233], [6.976, 9.824, 22.299], [-0.023, 4.578, 22.316], [1.724, 3.461, 22.02], [8.255, 9.178, 15.1], [6.974, 3.133, 23.836], [8.724, 1.986, 23.404], [8.727, 3.464, 22.023], [1.104, 4.708, 17.928], [5.884, 0.888, 16.319], [7.056, 7.216, 19.397], [6.976, 8.388, 23.832], [1.72, 0.737, 21.815], [8.731, 5.992, 21.835], [8.724, 0.739, 21.816], [1.729, 8.708, 22.012], [4.868, 8.414, 15.812], [-0.025, 3.132, 23.838], [5.225, 0.735, 21.814], [3.476, 5.166, 20.128], [3.477, 4.576, 22.309], [2.854, 1.695, 17.049], [2.328, 10.216, 17.372], [5.356, 6.006, 19.67], [3.478, 8.389, 23.831], [3.068, 8.35, 16.813], [8.63, 5.951, 19.744], [1.185, 4.399, 15.803], [6.971, 4.725, 20.19], [4.549, 1.364, 17.984], [5.228, 7.24, 23.411], [8.848, 2.183, 18.577], [3.661, 9.975, 20.148], [6.841, 10.451, 14.886], [6.974, 0.691, 23.771], [3.48, 5.944, 23.783], [6.579, 10.283, 17.849], [0.807, 2.302, 16.796], [1.963, 8.166, 18.686], [3.478, 9.824, 22.295], [3.131, 3.683, 16.427], [-0.119, 4.8, 20.2], [6.978, 5.944, 23.789], [9.79, 8.673, 13.73], [8.728, 8.71, 22.021], [-0.078, 9.986, 19.956], [7.092, 3.255, 18.458], [5.227, 3.46, 22.017], [-0.015, 5.945, 23.792], [1.724, 1.986, 23.403], [6.726, 2.618, 16.602], [4.214, 5.325, 16.799], [5.464, 0.456, 19.614], [8.215, 7.956, 16.683], [-0.021, 9.826, 22.297], [-0.028, 0.691, 23.772], [8.73, 7.243, 23.417], [1.823, 10.151, 19.391], [6.977, 4.578, 22.314], [3.981, 0.988, 15.453], [3.475, 3.134, 23.832], [-0.018, 8.389, 23.831], [8.12, 5.84, 11.879], [10.321, 6.179, 15.536], [4.919, 9.619, 12.652], [3.192, 7.496, 11.164], [2.324, 8.843, 15.029], [5.843, 7.292, 11.622], [1.248, 7.172, 14.198], [8.442, 9.153, 18.82], [9.622, 3.77, 15.418], [8.278, 5.832, 16.014], [8.805, 2.079, 13.835], [5.66, 5.91, 15.584], [8.461, 4.871, 17.987], [0.796, 0.38, 13.882], [1.551, 3.832, 12.538], [4.246, 6.893, 18.162], [6.341, 2.14, 19.822], [7.835, 4.85, 13.985], [1.65, 6.208, 19.449], [3.215, 10.488, 13.688], [0.169, 2.876, 18.95], [9.801, 7.41, 19.161]]}, "run_times": ["melt and quench of 2 cells with the learned potential PET-MAD, 64 runs (166 atoms): 2,122 to 6,489 s each on 4 vCPUs (AMD EPYC, Intel Xeon).", "r²SCAN relaxation, 128 runs (166 atoms): 437 to 18,633 s each on 16 vCPUs (AMD EPYC, Intel Xeon).", "HSE06 single point, 4 runs (166 atoms): 492 to 839 s each on 16 vCPUs (AMD EPYC)."]}